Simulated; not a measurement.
{"formula": "Mn2FeRh9", "space_group": "P4/mmm", "property": "magnetocrystalline anisotropy and orbital moments", "method": {"name": "r²SCAN with spin–orbit coupling, in the projected form, by second variation, summed by tetrahedra", "program": "dft", "known_error": "On 20 ferromagnetic metals in our tests, given their measured structures and orders, it had the measured easy direction for 16 and the anisotropy constant within a factor of two for 10, but another order can reverse its sign. r²SCAN has no unique form for spins that can tilt. On 60 random magnets with small cells, in the DFT code but with smearing, older PAW data and coarser k-meshes, the spin–orbit part in its multicollinear form, which we trust less, differed from the projected form's by a median of 21%, and had the other sign for 6. In the projected form, second variation came within 10% of self-consistent runs for 56 of the 58 of those that had both."}, "notes": ["In the calculated order, spins are opposed in all of the Fe–Mn pairs at 3.79 Å and in all of the Mn–Mn pairs at 3.82 Å. The real crystal's pattern can be another.", "The anisotropy is for 0 K, and includes the dipolar energy. We haven't tested the orbital moments against measurements.", "An element's sites are numbered as they come in the structure.", "The remaining notes are on the crystal's structure and ground state.", "r²SCAN puts the magnetic metals Cr, Fe and Co too low in energy beside many of their compounds, so one that has been made can seem unstable, most of all where that element is among its competing phases.", "r²SCAN can give a metal moments that are too large, or that the real one lacks, and can choose the wrong order."], "values": {"anisotropy_constant_MJ_per_m3": -0.42, "anisotropy_energy_meV_per_magnetic_atom": -0.14, "easy_plane_at_right_angles_to": "c", "direction_is_clear_of_the_k_point_error": true, "orbital_moments_μB": {"spins along c": {"Mn": 0.02, "Fe": 0.057, "Rh1": 0.02, "Rh3": -0.015, "Rh4": 0.023}, "spins along [110]": {"Mn": 0.023, "Fe": 0.062, "Rh1": 0.02, "Rh3": -0.01, "Rh4": 0.023}}}, "structure": {"cell": {"a": 3.786, "c": 11.412}, "sites": [["Mn", "2g", 0, 0, 0.3325], ["Fe", "1a", 0, 0, 0], ["Rh", "1c", 0.5, 0.5, 0], ["Rh", "2e", 0, 0.5, 0.5], ["Rh", "2h", 0.5, 0.5, 0.3325], ["Rh", "4i", 0, 0.5, 0.1641]], "relaxed_in": "r²SCAN", "starting_structure": "a calculated one from the Alexandria database"}, "ground_state": {"method": "r²SCAN", "program": "dft", "energy_above_hull_meV_per_atom": 20, "magnetic_order": "antiferromagnetic"}, "notes_on_the_results": {"notes": ["Spin–orbit coupling is added to the collinear state by second variation. In r²SCAN the spin moments within atomic spheres are Mn ±3.73, Fe ±3.33, Rh1 ±0.37, Rh3 ±0.07, Rh4 ±0.23 μB. The magnetic atoms are taken to be those of Mn and Fe.", "The spins lie in the plane at right angles to c. Along c they cost 0.144 meV per magnetic atom more, so K = −0.42 MJ/m³, to within about 0.09 from the k-points and how they are summed.", "In meV per magnetic atom, the energy along [110] less that along c is made of −0.102 from spin–orbit coupling in second variation with smearing, +0.060 from removing the smearing and −0.103 from the dipolar fields between the atoms (without a sample's shape). Half the change in each element's spin–orbit energy is Mn −0.015, Fe −0.030, Rh −0.042. That splits what two elements cause together equally between them, and would add up to the first part if second order were exact. The shares leave out what removing the smearing adds, so they are at best a rough guide to which element causes the anisotropy.", "Orbital moments are means over a site's atoms, projected on orthogonalised (Löwdin) atomic orbitals, in second variation, and positive where parallel to the atom's spin.", "The dipolar part is summed over the spin density of the run without spin–orbit coupling. It leaves out each atom's field on itself, taking an atom to be all the points that lie nearest to it.", "In its projected form, r²SCAN sees the spin density only along the direction that is being tested, so a tilt of the spins away from that direction has no exchange field.", "The finest k-mesh has 4,374 points. The directions' energies are summed on it by tetrahedra, which have no smearing but converge more slowly with the k-mesh. The density, the spin and orbital moments and the elements' shares have a Gaussian smearing of 0.1 eV. The PAW data and the cutoff, of 561 eV, are the defaults of the DFT code."]}, "run_times": {"this_property": ["r²SCAN single point (24 atoms, 162 k-points, spin-polarised): 26 s on 16 vCPUs (Intel Xeon).", "NumPy and SciPy, dipolar sum over the spin density: 8 s on 16 vCPUs (Intel Xeon).", "r²SCAN single point with force-theorem magnetic anisotropy, continued from the converged state, 3 runs (24 atoms, 162 k-points, spin-polarised): from 8.0 min to 23 min (1,296-point k-mesh for the non-self-consistent bands) on 16 vCPUs (Intel Xeon), summing to 54 min.", "Together these used 15 vCPU-hours."]}}